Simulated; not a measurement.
{"formula": "LaAsO3", "space_group": "R-3m", "property": "refractive index and optical absorption", "method": {"name": "r²SCAN+rVV10 by independent particles, moved to HSE06's gap, without excitons, local fields, phonons or spin–orbit coupling", "program": "dft", "known_error": "In our tests on 54 crystals with direct gaps over 1.2 eV, it missed the refractive index measured below the gap by 3% on average, while Abbe numbers were about a quarter too high, and absorption near the edge was often only half the measured."}, "notes": ["Local fields would lower the index and the absorption most for light polarised perpendicular to its layers. In our tests on four layered semiconductors, that index less the one within the layers was 0.2 to 0.6 too high, so a large birefringence may be half the real one, and a small one many times too small or of the wrong sign. r²SCAN+rVV10 misplaces the f levels of La, so the transitions from or to them are unreliable.", "The remaining notes are on the crystal's structure and ground state.", "The gap in r²SCAN+rVV10 is typically 20 to 30% too narrow, by our tests."], "caution": "The crystal's structure or ground state is in some doubt; see the notes after the results.", "values": {"refractive_index_at_long_wavelengths": 1.86, "electronic_permittivity": 3.47, "refractive_index_at_589_nm": 1.9, "refractive_index_at_589_nm_by_polarisation": {"across c": 1.92, "along c": 1.86}, "birefringence_at_long_wavelengths": 0.051, "birefringence_at_589_nm": 0.056, "abbe_number": 33, "onset_of_direct_absorption_at_1_per_μm_eV": 5.43, "onset_above_band_gap_eV": 0.16, "onset_of_direct_absorption_at_10_per_μm_eV": 5.52, "direct_absorption_at_589_nm_per_μm": 0, "efficiency_of_an_ideal_solar_cell_0.5_μm_thick_by_direct_absorption_percent": 0.0}, "structure": {"cell": {"a": 6.353, "c": 16.141}, "sites": [["La", "6c", 0, 0, 0.1259], ["As", "6c", 0, 0, 0.3156], ["O", "18h", 0.1363, 0.8637, 0.7446]], "relaxed_in": "r²SCAN+rVV10", "starting_structure": "a calculated one from the Alexandria database"}, "ground_state": {"method": "r²SCAN+rVV10", "program": "dft", "energy_above_hull_meV_per_atom": 205, "magnetic_order": "none"}, "notes_on_the_results": {"notes": ["Every transition is moved up by 0.96 eV, which makes the least direct gap 5.38 eV, as in HSE06. The band gap in HSE06 is 5.28 eV, and without phonons nothing is absorbed between the two.", "The transition across r²SCAN+rVV10's least direct gap, at Γ, is weak: its Kane energy 2|p|²/m is 0.03 eV, as a mean over polarisations (0.00 across c and 0.09 along c). The first transition at that point whose mean Kane energy is 1 eV or more lies 1.10 eV higher.", "Some polarisation reaches 1 per μm at 5.42 eV, and at 5.50 eV all of them do, a spread of 0.09 eV. By axis, it is first reached at 5.50 eV across c and 5.42 eV along c.", "Up to 12 eV, the mean ε₂, smoothed by 0.1 eV, has peaks of 3.3 at 6.3 eV, 4.7 at 7.1 eV and 5.4 at 9.6 eV.", "The onsets share the error of HSE06's gap. In our tests on crystals other than halides to which it gave 4 to 6 eV, HSE06 missed 14 measured band gaps by 0.4 eV on average, nearly always too narrow, and 28 edges of absorption by as much, either way.", "The remaining notes are on the crystal's structure and ground state.", "The crystal lies 205 meV per atom above another structure of this formula, one from the Materials Project in space group P2_1/m."]}, "run_times": {"this_property": ["HSE06 single point with band energies (10 atoms, 3×3×3 k-mesh, bands at 5 k-points): 13 s on 16 vCPUs (Intel Xeon).", "r²SCAN+rVV10 single point with independent-particle optics (10 atoms, 108 k-points, 106 bands, k·p interpolation between the k-points): 77 s on 4 vCPUs (Intel Xeon).", "r²SCAN+rVV10 single point with independent-particle optics (10 atoms, 108 k-points, 1 k-point for the optics, 45 empty bands): 25 s on 4 vCPUs (Intel Xeon).", "Together these used 10 vCPU-minutes."]}}